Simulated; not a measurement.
{"formula": "Cs2TiI6", "space_group": "Fm-3m", "property": "band gap", "method": {"name": "HSE06, without phonons or spin–orbit coupling, but for the values that name the coupling", "program": "dft", "known_error": "We have no test on such crystals, and in our tests on other compounds of early transition metals HSE06 was usually wider than the measured gap, mostly an edge of absorption, by 0.4 to 1.0 eV."}, "notes": ["The change that spin–orbit coupling makes to the gap is from HSE06 made self-consistent with it."], "values": {"band_gap_eV": 1.79, "gap_type": "indirect", "valence_top_at": "Γ", "conduction_bottom_at": "X", "least_direct_gap_eV": 1.83, "least_direct_gap_at": "X", "band_gap_with_spin_orbit_eV": 1.63, "least_direct_gap_with_spin_orbit_eV": 1.68}, "measured": ["Measured: optical gap 1.02 eV (powder, indirect optical onset)."], "structure": {"cell": {"a": 11.42}, "sites": [["Cs", "8c", 0.25, 0.25, 0.25], ["Ti", "4a", 0, 0, 0], ["I", "24e", 0.2416, 0, 0]], "relaxed_in": "r²SCAN+rVV10", "starting_structure": "a calculated one from the Materials Project"}, "ground_state": {"method": "r²SCAN+rVV10", "program": "dft", "energy_above_hull_meV_per_atom": 0, "band_gap_eV": 1.02, "band_gap_with_spin_orbit_eV": 0.88, "magnetic_order": "none"}, "run_times": {"this_property": ["HSE06 single point, 2 runs (9 atoms): 11 s (4×4×4 k-mesh) and 15 s (2×2×2 k-mesh) on 16 vCPUs.", "HSE06+SOC single point (9 atoms, 2×2×2 k-mesh): 16 s on 16 vCPUs (AMD EPYC).", "Together these used 11 vCPU-minutes."]}}